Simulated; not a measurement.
{"series": "Ions by the loss of Br from InFₙBr, in the gas", "what_changes": "the number of F ligands, n", "about": "These values are gathered from the members' own records, and the series may have further members that aren't given here. A pair of members is compared in the methods that have both. The methods disagree on it if two put it in opposite orders, each by more than any stated margin, and it's otherwise too close to tell if one is within that margin. Signs are counted likewise. A percentage is null where the mean size is within the margin. Agreement between methods doesn't show that they're right.", "quantities": [{"quantity": "the threshold at 0 K of dissociative attachment, with the electron on what is lost, in eV", "methods_and_checks": ["A threshold is the least energy that an electron has to bring for the parts at rest, with no barrier or resonance calculated, and a negative one means that the step gives out energy. Single points in PySCF, in a triple-zeta basis with diffuse functions (quadruple zeta for CCSD(T)), on ωB97X-D3(BJ) structures, with a shared spin–orbit shift and, unless the value is vertical, zero-point energy. A member may never have been made. Each ion has the lowest form that any start reached. Other isomers weren't searched for, and may lie lower. Thresholds of attachment aren't checked against measurements."], "members": [{"member": "e⁻ + InBr → In + Br⁻", "ωB97M-V": 0.54, "PBE0-D3(BJ)": 0.6, "r²SCAN-D4": 0.61, "B2GP-PLYP-D3(BJ)": 0.68, "CCSD(T)": 0.56}, {"member": "e⁻ + InFBr → InF + Br⁻", "ωB97M-V": -2.03, "PBE0-D3(BJ)": -1.89, "r²SCAN-D4": -1.83, "B2GP-PLYP-D3(BJ)": -2.02, "CCSD(T)": -2.1}, {"member": "e⁻ + InF2Br → InF2 + Br⁻", "ωB97M-V": -0.16, "PBE0-D3(BJ)": -0.18, "r²SCAN-D4": -0.24, "B2GP-PLYP-D3(BJ)": -0.13, "CCSD(T)": -0.11}], "agreement": {"margin": 0.05, "all methods": {"on_each_member's_sign": {"agree": 3, "disagree": 0}, "on_each_pair's_order": {"agree": 3, "disagree": 0}}, "PBE0-D3(BJ) against ωB97M-V": {"on_each_member's_sign": {"agree": 3, "disagree": 0}, "on_each_pair's_order": {"agree": 3, "disagree": 0}, "mean_difference": 0.06, "mean_absolute_difference_as_percent_of_the_mean_size": 8.1, "mean_absolute_difference_in_changes_between_members_as_percent_of_their_mean_size": 6.2}, "r²SCAN-D4 against ωB97M-V": {"on_each_member's_sign": {"agree": 3, "disagree": 0}, "on_each_pair's_order": {"agree": 3, "disagree": 0}, "mean_difference": 0.0633, "mean_absolute_difference_as_percent_of_the_mean_size": 12.8, "mean_absolute_difference_in_changes_between_members_as_percent_of_their_mean_size": 10.9}, "B2GP-PLYP-D3(BJ) against ωB97M-V": {"on_each_member's_sign": {"agree": 3, "disagree": 0}, "on_each_pair's_order": {"agree": 3, "disagree": 0}, "mean_difference": 0.06, "mean_absolute_difference_as_percent_of_the_mean_size": 6.6, "mean_absolute_difference_in_changes_between_members_as_percent_of_their_mean_size": 5.1}, "CCSD(T) against ωB97M-V": {"on_each_member's_sign": {"agree": 3, "disagree": 0}, "on_each_pair's_order": {"agree": 3, "disagree": 0}, "mean_difference": 0.0, "mean_absolute_difference_as_percent_of_the_mean_size": 5.1, "mean_absolute_difference_in_changes_between_members_as_percent_of_their_mean_size": 4.7}}}, {"quantity": "the threshold at 0 K of dissociative ionisation, in eV", "methods_and_checks": ["A threshold is the least energy that an electron has to bring for the parts at rest, with no barrier or resonance calculated, and a negative one means that the step gives out energy. Single points in PySCF, in a triple-zeta basis with diffuse functions (quadruple zeta for CCSD(T)), on ωB97X-D3(BJ) structures, with a shared spin–orbit shift and, unless the value is vertical, zero-point energy. A member may never have been made. Each ion has the lowest form that any start reached. Other isomers weren't searched for, and may lie lower. The check that follows covers only the members that are marked as within it. On 16 measured thresholds of dissociative ionisation (of halomethanes, three hydrides and three carbonyls), ωB97M-V is off by a mean of 0.25 eV (2.1%), which passes the limit of 3% that was set beforehand, as do its trends."], "members": [{"member": "e⁻ + InBr → In⁺ + Br + 2 e⁻", "ωB97M-V": 9.54, "PBE0-D3(BJ)": 9.68, "r²SCAN-D4": 9.85, "B2GP-PLYP-D3(BJ)": 9.64, "CCSD(T)": 9.57}, {"member": "e⁻ + InFBr → InF⁺ + Br + 2 e⁻", "ωB97M-V": 11.2, "PBE0-D3(BJ)": 11.28, "r²SCAN-D4": 11.38, "B2GP-PLYP-D3(BJ)": 11.27, "CCSD(T)": 11.24}, {"member": "e⁻ + InF2Br → InF2⁺ + Br + 2 e⁻", "ωB97M-V": 12.06, "PBE0-D3(BJ)": 12.12, "r²SCAN-D4": 12.19, "B2GP-PLYP-D3(BJ)": 12.16, "CCSD(T)": 12.15}], "agreement": {"margin": 0.05, "all methods": {"on_each_member's_sign": {"agree": 3, "disagree": 0}, "on_each_pair's_order": {"agree": 3, "disagree": 0}}, "PBE0-D3(BJ) against ωB97M-V": {"on_each_member's_sign": {"agree": 3, "disagree": 0}, "on_each_pair's_order": {"agree": 3, "disagree": 0}, "mean_difference": 0.0933, "mean_absolute_difference_as_percent_of_the_mean_size": 0.9, "mean_absolute_difference_in_changes_between_members_as_percent_of_their_mean_size": 3.2}, "r²SCAN-D4 against ωB97M-V": {"on_each_member's_sign": {"agree": 3, "disagree": 0}, "on_each_pair's_order": {"agree": 3, "disagree": 0}, "mean_difference": 0.207, "mean_absolute_difference_as_percent_of_the_mean_size": 1.9, "mean_absolute_difference_in_changes_between_members_as_percent_of_their_mean_size": 7.1}, "B2GP-PLYP-D3(BJ) against ωB97M-V": {"on_each_member's_sign": {"agree": 3, "disagree": 0}, "on_each_pair's_order": {"agree": 3, "disagree": 0}, "mean_difference": 0.09, "mean_absolute_difference_as_percent_of_the_mean_size": 0.8, "mean_absolute_difference_in_changes_between_members_as_percent_of_their_mean_size": 1.2}, "CCSD(T) against ωB97M-V": {"on_each_member's_sign": {"agree": 3, "disagree": 0}, "on_each_pair's_order": {"agree": 3, "disagree": 0}, "mean_difference": 0.0533, "mean_absolute_difference_as_percent_of_the_mean_size": 0.5, "mean_absolute_difference_in_changes_between_members_as_percent_of_their_mean_size": 2.4}}}, {"quantity": "the threshold at 0 K of dissociative attachment, with the electron on what remains, in eV", "methods_and_checks": ["A threshold is the least energy that an electron has to bring for the parts at rest, with no barrier or resonance calculated, and a negative one means that the step gives out energy. Single points in PySCF, in a triple-zeta basis with diffuse functions (quadruple zeta for CCSD(T)), on ωB97X-D3(BJ) structures, with a shared spin–orbit shift and, unless the value is vertical, zero-point energy. A member may never have been made. Each ion has the lowest form that any start reached. Other isomers weren't searched for, and may lie lower. Thresholds of attachment aren't checked against measurements."], "members": [{"member": "e⁻ + InBr → In⁻ + Br", "note": "One determinant may give only part of the spin–orbit lowering of the free In⁻, so thresholds that produce it may be too high.", "ωB97M-V": 3.54, "PBE0-D3(BJ)": 3.49, "r²SCAN-D4": 3.49, "B2GP-PLYP-D3(BJ)": 3.68, "CCSD(T)": 3.52}, {"member": "e⁻ + InFBr → InF⁻ + Br", "ωB97M-V": 1.01, "PBE0-D3(BJ)": 1.08, "r²SCAN-D4": 1.16, "B2GP-PLYP-D3(BJ)": 1.04, "CCSD(T)": 0.97}, {"member": "e⁻ + InF2Br → InF2⁻ + Br", "ωB97M-V": -0.1, "PBE0-D3(BJ)": 0.02, "r²SCAN-D4": 0.06, "B2GP-PLYP-D3(BJ)": -0.1, "CCSD(T)": -0.07}], "agreement": {"margin": 0.05, "all methods": {"on_each_member's_sign": {"agree": 2, "disagree": 1}, "on_each_pair's_order": {"agree": 3, "disagree": 0}}, "PBE0-D3(BJ) against ωB97M-V": {"on_each_member's_sign": {"agree": 2, "disagree": 0, "too_close_to_tell": 1}, "on_each_pair's_order": {"agree": 3, "disagree": 0}, "mean_difference": 0.0467, "mean_absolute_difference_as_percent_of_the_mean_size": 5.2, "mean_absolute_difference_in_changes_between_members_as_percent_of_their_mean_size": 4.7}, "r²SCAN-D4 against ωB97M-V": {"on_each_member's_sign": {"agree": 2, "disagree": 1}, "on_each_pair's_order": {"agree": 3, "disagree": 0}, "mean_difference": 0.0867, "mean_absolute_difference_as_percent_of_the_mean_size": 7.7, "mean_absolute_difference_in_changes_between_members_as_percent_of_their_mean_size": 5.8}, "B2GP-PLYP-D3(BJ) against ωB97M-V": {"on_each_member's_sign": {"agree": 3, "disagree": 0}, "on_each_pair's_order": {"agree": 3, "disagree": 0}, "mean_difference": 0.0567, "mean_absolute_difference_as_percent_of_the_mean_size": 3.7, "mean_absolute_difference_in_changes_between_members_as_percent_of_their_mean_size": 3.8}, "CCSD(T) against ωB97M-V": {"on_each_member's_sign": {"agree": 3, "disagree": 0}, "on_each_pair's_order": {"agree": 3, "disagree": 0}, "mean_difference": -0.01, "mean_absolute_difference_as_percent_of_the_mean_size": 1.9, "mean_absolute_difference_in_changes_between_members_as_percent_of_their_mean_size": 1.9}}}]}